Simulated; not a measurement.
{"formula": "AcPS", "space_group": "Pnma", "property": "Bader charges", "method": {"name": "r²SCAN+rVV10, with Bader's analysis of the density", "program": "our DFT code", "known_error": "In our tests on over 100 crystals, our DFT code's and VASP's mean charges of an element differed by 0.01 e in the median, and by about 0.3 e at most, in perchlorates, where our DFT code's match a calculation with all the electrons."}, "notes": ["A Bader charge is not an oxidation state: in a salt it's usually smaller, and in an alloy it also counts how the atoms share the space.", "Our own script averages the atoms' charges, and gives any maximum of the density on a bond between two like atoms of a non-metal or metalloid to those atoms.", "The values leave out spin–orbit coupling."], "caution": "The crystal's structure or ground state is in some doubt; see the notes after the results.", "structure": {"cell": {"a": 5.912, "b": 5.791, "c": 17.754}, "sites": [["Ac", "4c", 0.0204, 0.25, 0.1356], ["Ac", "4c", 0.4778, 0.25, 0.8496], ["P", "8d", 0.1821, 0.0534, 0.5027], ["S", "4c", 0.0178, 0.25, 0.3098], ["S", "4c", 0.4821, 0.25, 0.6795]], "relaxed_in": "r²SCAN+rVV10", "starting_structure": "a calculated one from the Alexandria database"}, "values": {"mean_charges_e": {"Ac": 1.98, "P": -0.61, "S": -1.37}, "mean_basin_volumes_Å3": {"Ac": 23.6, "P": 24.4, "S": 28.0}}, "ground_state": {"method": "r²SCAN+rVV10", "program": "our DFT code", "energy_above_hull_meV_per_atom": 0, "magnetic_order": "none"}, "notes_on_the_results": {"notes": ["The remaining notes are on the crystal's structure and ground state.", "At its size, the gap in r²SCAN+rVV10 is typically 20 to 40% too narrow, by our tests, and can be under half the real one."]}, "run_times": {"this_property": ["Our DFT code, r²SCAN+rVV10 single point with Bader charges (24 atoms, 80 k-points): 54 s on 16 vCPUs (Intel Xeon)."]}}